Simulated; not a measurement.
{"formula": "MgNb2V2O8", "space_group": "C2", "property": "electric field gradients and quadrupole couplings", "method": {"name": "r²SCAN+U (U = 1 eV on V)", "program": "dft", "known_error": "In our tests on 74 crystals, none a known magnet or with a U, 83 quadrupole couplings lay typically 10% from the measured ones, but small ones can be far off, and in four salts with nearly degenerate d orbitals Fe's Mössbauer splittings were mostly 1.6 to 3 times too large."}, "notes": ["The gradients are for atoms at rest. Vzz is the tensor's principal value of largest size. A coupling is the size of eQVzz/h, for the isotope's tabulated quadrupole moment Q (Stone, IAEA, INDC(NDS)-0833, 2021). A site's number counts its element's sites in the structure's order.", "The gradients are those of the magnetic state, whose order, uneven filling of the orbitals or slight distortion can give a site a gradient or an asymmetry that the structure's symmetry forbids. Where it makes a site's atoms differ, the largest is given. An NQR line leaves out the hyperfine field of that order, which would split it.", "The remaining notes are on the crystal's structure and ground state.", "In our tests on oxides, the gap in r²SCAN with a U missed measured ones by 0.5 eV on average, and was about as often too wide as too narrow.", "r²SCAN+U can choose the wrong magnetic order, or give one to a crystal that really has none."], "caution": "Some of these results are doubtful; see the notes after them.", "structure": {"cell": {"a": 6.096, "b": 13.91, "c": 4.903, "beta": 126.67}, "sites": [["Mg", "2a", 0, 0, 0], ["Nb", "2a", 0, 0.6714, 0], ["Nb", "2b", 0, 0.8417, 0.5], ["V", "2a", 0, 0.2009, 0], ["V", "2b", 0, 0.3255, 0.5], ["O", "4c", 0.2005, 0.9256, 0.4281], ["O", "4c", 0.231, 0.7211, 0.4686], ["O", "4c", 0.2479, 0.5938, 0.9977], ["O", "4c", 0.2391, 0.8, 0.976]], "relaxed_in": "r²SCAN+U (U = 1 eV on V)", "starting_structure": "a calculated one from the Materials Project"}, "values": {"sites": {"Mg": {"Vzz_1e21_V_per_m2": 0.95, "asymmetry": 0.91, "isotope": "25Mg", "quadrupole_coupling_size_MHz": 4.58, "highest_NQR_line_MHz": 1.23}, "Nb1": {"Vzz_1e21_V_per_m2": 9.18, "asymmetry": 0.38, "Vzz_axis": "along b", "isotope": "93Nb", "quadrupole_coupling_size_MHz": 71.0, "highest_NQR_line_MHz": 11.7}, "Nb2": {"Vzz_1e21_V_per_m2": -11.3, "asymmetry": 0.03, "Vzz_axis": "at 58° to its shortest bond (to O)", "isotope": "93Nb", "quadrupole_coupling_size_MHz": 87.4, "highest_NQR_line_MHz": 14.6}, "V1": {"Vzz_1e21_V_per_m2": 0.85, "asymmetry": 0.17, "isotope": "51V", "quadrupole_coupling_size_MHz": 1.06, "highest_NQR_line_MHz": 0.227}, "V2": {"Vzz_1e21_V_per_m2": -1.61, "asymmetry": 0.81, "isotope": "51V", "quadrupole_coupling_size_MHz": 2.03, "highest_NQR_line_MHz": 0.404}, "O1": {"Vzz_1e21_V_per_m2": 2.38, "asymmetry": 0.28, "isotope": "17O", "quadrupole_coupling_size_MHz": 1.47, "highest_NQR_line_MHz": 0.434}, "O2": {"Vzz_1e21_V_per_m2": 2.43, "asymmetry": 0.41, "isotope": "17O", "quadrupole_coupling_size_MHz": 1.5, "highest_NQR_line_MHz": 0.438}, "O3": {"Vzz_1e21_V_per_m2": -1.4, "asymmetry": 0.79, "isotope": "17O", "quadrupole_coupling_size_MHz": 0.867, "highest_NQR_line_MHz": 0.238}, "O4": {"Vzz_1e21_V_per_m2": 1.5, "asymmetry": 0.87, "isotope": "17O", "quadrupole_coupling_size_MHz": 0.931, "highest_NQR_line_MHz": 0.252}}}, "ground_state": {"method": "r²SCAN+U", "program": "dft", "energy_above_hull_meV_per_atom": 72, "magnetic_order": "antiferromagnetic"}, "notes_on_the_results": {"notes": ["By Löwdin's projections, Nb1's d orbitals hold 3.08 electrons, and dxy + dx²−y² − (dxz + dyz)/2 − dz² is +0.07, with z along the axis of Vzz; Nb2's d orbitals hold 3.12 electrons, and dxy + dx²−y² − (dxz + dyz)/2 − dz² is −0.06, with z along the axis of Vzz. These counts move charge from anions to cations, so they compare only between sites with like neighbours, and to about 0.03 electron. A positive imbalance makes Vzz more positive, but uneven p orbitals, which aren't counted, often outweigh it.", "Where the asymmetry is near 1, Vzz's sign and axis say little."]}, "run_times": {"this_property": ["r²SCAN+U single point with electric field gradients (26 atoms, 120 k-points, spin-polarised): 1.9 min on 16 vCPUs (AMD EPYC).", "r²SCAN+U single point (26 atoms, 120 k-points, spin-polarised): 2.0 min on 16 vCPUs (AMD EPYC).", "Together these used 64 vCPU-minutes."]}}